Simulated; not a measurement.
{"formula": "CsNaAg2I4", "space_group": "I222", "property": "band gap", "method": {"name": "HSE06, without phonons or spin–orbit coupling, but for the values that name the coupling", "program": "dft", "known_error": "In our tests on 80 compounds of Cu or Ag, HSE06 missed the measured gap by 0.35 eV on average, and was usually too narrow."}, "notes": ["HSE06's band edges were sought on its k-mesh, at points where the ground state's bands lie at or near their edges, and where its own levels pointed to a narrower gap. So a place that symmetry doesn't fix is usually taken from those bands, and is only rough.", "The change that spin–orbit coupling makes to the gap is from HSE06 made self-consistent with it.", "Coordinates of k are in the reciprocal axes of the conventional cell."], "structure": {"cell": {"a": 7.938, "b": 8.772, "c": 9.18}, "sites": [["Cs", "2a", 0, 0, 0], ["Na", "2c", 0, 0, 0.5], ["Ag", "4j", 0, 0.5, 0.1582], ["I", "8k", 0.2407, 0.1919, 0.3175]], "relaxed_in": "r²SCAN+rVV10", "starting_structure": "a calculated one from the Alexandria database"}, "values": {"band_gap_eV": 3.1, "gap_type": "indirect", "valence_top_at": "zone-boundary point k = (0, 0, 1)", "conduction_bottom_at": "Γ", "least_direct_gap_eV": 3.95, "least_direct_gap_at": "near k = (0, 0, 0.56)", "band_gap_with_spin_orbit_eV": 3.03, "least_direct_gap_with_spin_orbit_eV": 3.7}, "ground_state": {"method": "r²SCAN+rVV10", "program": "dft", "energy_above_hull_meV_per_atom": 68, "band_gap_eV": 2.46, "band_gap_with_spin_orbit_eV": 2.41, "magnetic_order": "none"}, "run_times": {"this_property": ["HSE06 single point with band energies, 2 runs (8 atoms): 8 s (16 k-points, bands at 1 k-point) and 38 s (3×3×3 k-mesh, bands at 3 k-points) on 16 vCPUs.", "HSE06+SOC single point with band energies (8 atoms, 16 k-points, bands at 1 k-point): 2.3 min on 16 vCPUs (Intel Xeon).", "Together these used 49 vCPU-minutes."]}}